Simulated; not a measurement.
{"formula": "BaSbO2Cl", "space_group": "Cmcm", "property": "surface energy and band edges", "of": {"face": "(1 3 0)", "termination": "Cl, with SbO2 at 0.11 Å beneath it as cut"}, "method": {"name": "r²SCAN on a slab, with HSE06 for the band edges that are marked so", "program": "dft", "known_error": "In our tests on ten faces, ionisation energies were on average 0.4 eV off in HSE06 and 0.8 in r²SCAN, and up to 1.1 and 1.7 too low (MgO), and seven faces' affinities 0.3 and 0.4 eV off on average, and up to 0.9 and 1.2; the surface energy is untested."}, "notes": ["The band edges are the crystal's own, and leave out the face's states in the gap.", "The cut breaks 6.6 Ba–O (2.73 Å) and 3.3 Ba–Cl (3.35 Å) bonds per nm², for the two new faces together.", "The slab is bare and stoichiometric. A learned potential (PET-OMat) chose its cut and starting positions, from which r²SCAN relaxed it, with its middle held. A reconstruction may have been missed.", "The values leave out spin–orbit coupling.", "The remaining notes are on the crystal's structure and ground state.", "The gap in r²SCAN is typically 20 to 30% too narrow, by our tests."], "structure": {"cell": {"a": 5.88, "b": 12.924, "c": 5.544}, "sites": [["Ba", "4c", 0, 0.1278, 0.25], ["Sb", "4c", 0, 0.4311, 0.25], ["O", "8e", 0.2837, 0, 0], ["Cl", "4c", 0, 0.7518, 0.25]], "relaxed_in": "r²SCAN", "starting_structure": "a measured one from the Crystallography Open Database", "slab": {"atoms": 50, "thickness_A": 17.4, "surface_cell": {"a": 5.54, "b": 10.93, "gamma": 90.0}}}, "values": {"surface_energy_J_per_m2": 0.35, "ionisation_energy_eV": 5.12, "electron_affinity_eV": 1.78, "ionisation_energy_hse06_eV": 5.53, "electron_affinity_hse06_eV": 1.55, "gap_at_face_eV": 3.18, "filled_surface_states_above_valence_top_eV": 0.16, "tensile_surface_stress_averaged_over_directions_N_per_m": 0.4, "outer_atoms_move_out_from_slab_middle_A": {"Cl": -0.03}}, "ground_state": {"method": "r²SCAN", "program": "dft", "energy_above_hull_meV_per_atom": 0, "magnetic_order": "none"}, "run_times": {"this_property": ["The learned potential PET-OMat, first guess at the structure, which DFT may not use (10 atoms): 9 s on 4 vCPUs (AMD EPYC).", "The learned potential PET-OMat, screening and relaxations of candidate slabs, 3 runs (at most 128 atoms): from 42 s (1 face) to 5.2 min (13 faces) on 16 vCPUs, summing to 6.6 min.", "r²SCAN relaxation in a fixed cell, 6 runs (cell with vacuum): from 9 s (30 atoms, 9 k-points, 2 steps) to 27 s (50 atoms, 6 k-points, 5 steps) on 16 vCPUs (AMD EPYC), summing to 1.8 min.", "r²SCAN single point, 10 runs: from 8 s (10 atoms, 4×4×4 k-mesh) to 38 s (30 atoms, 8 k-points, cell with vacuum) on 4 vCPUs (Intel Xeon), summing to 3.4 min.", "r²SCAN single point, 2 runs (cell with vacuum): 18 s (40 atoms, 12 k-points) and 30 s (50 atoms, 8 k-points) on 16 vCPUs (AMD EPYC).", "r²SCAN single point with band energies, 3 runs (cell with vacuum): from 30 s (30 atoms, 16 k-points, bands at 28 k-points) to 53 s (50 atoms, 8 k-points, bands at 18 k-points) on 16 vCPUs (AMD EPYC), summing to 2.0 min.", "r²SCAN single point with band energies (10 atoms, 36 k-points, bands at 1 k-point): 7 s on 4 vCPUs (Intel Xeon).", "HSE06 single point with band energies (10 atoms, 36 k-points, bands at 3 k-points): 17 s on 16 vCPUs (AMD EPYC).", "HSE06 single point, 3 runs (cell with vacuum): from 19 s (20 atoms, 9 k-points) to 53 s (30 atoms, 6 k-points) on 16 vCPUs (AMD EPYC), summing to 2.1 min.", "Together these used 3.9 vCPU-hours.", "These runs were for 3 cuts of its faces together."]}}